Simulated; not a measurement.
{"formula": "C5H6O4Zn", "space_group": "P2/c", "property": "electric field gradients and quadrupole couplings", "method": {"name": "r²SCAN+rVV10", "program": "dft", "known_error": "In our tests on 74 crystals, 83 quadrupole couplings of various elements lay typically 10% from the measured ones, and within 25% four times in five, though small ones can be far off."}, "notes": ["The gradients are for atoms at rest. Vzz is the tensor's principal value of largest size. A coupling is the size of eQVzz/h, for the isotope's tabulated quadrupole moment Q (Stone, IAEA, INDC(NDS)-0833, 2021). A site's number counts its element's sites in the structure's order.", "Our tests had no ²H. Where water or a CH₃, NH₃ or NH₄ group turns, a measured coupling is an average, and can be far smaller.", "The remaining notes are on the crystal's structure and ground state.", "The gap in r²SCAN+rVV10 is typically 20 to 30% too narrow, by our tests."], "caution": "Some of these results are doubtful; see the notes after them.", "values": {"sites": {"Zn": {"Vzz_1e21_V_per_m2": 3.57, "asymmetry": 0.25, "Vzz_axis": "at 58° to its shortest bond (to O)", "isotope": "67Zn", "quadrupole_coupling_size_MHz": 10.5, "highest_NQR_line_MHz": 3.12}, "H1": {"Vzz_1e21_V_per_m2": 2.66, "asymmetry": 0.06, "isotope": "2H", "quadrupole_coupling_size_MHz": 0.184, "highest_NQR_line_MHz": 0.141}, "H2": {"Vzz_1e21_V_per_m2": 2.76, "asymmetry": 0.02, "isotope": "2H", "quadrupole_coupling_size_MHz": 0.191, "highest_NQR_line_MHz": 0.144}, "H3": {"Vzz_1e21_V_per_m2": 2.69, "asymmetry": 0.06, "isotope": "2H", "quadrupole_coupling_size_MHz": 0.186, "highest_NQR_line_MHz": 0.142}, "H4": {"Vzz_1e21_V_per_m2": 2.62, "asymmetry": 0.06, "isotope": "2H", "quadrupole_coupling_size_MHz": 0.181, "highest_NQR_line_MHz": 0.139}, "H5": {"Vzz_1e21_V_per_m2": 2.7, "asymmetry": 0.03, "isotope": "2H", "quadrupole_coupling_size_MHz": 0.186, "highest_NQR_line_MHz": 0.141}, "H6": {"Vzz_1e21_V_per_m2": 2.74, "asymmetry": 0.04, "isotope": "2H", "quadrupole_coupling_size_MHz": 0.189, "highest_NQR_line_MHz": 0.144}, "C1": {"Vzz_1e21_V_per_m2": -0.69, "asymmetry": 0.85}, "C2": {"Vzz_1e21_V_per_m2": -0.84, "asymmetry": 0.83}, "C3": {"Vzz_1e21_V_per_m2": 0.9, "asymmetry": 0.22}, "C4": {"Vzz_1e21_V_per_m2": 4.24, "asymmetry": 0.54}, "C5": {"Vzz_1e21_V_per_m2": 4.25, "asymmetry": 0.54}, "C6": {"Vzz_1e21_V_per_m2": 1.01, "asymmetry": 0.36}, "O1": {"Vzz_1e21_V_per_m2": -11.2, "asymmetry": 0.81, "isotope": "17O", "quadrupole_coupling_size_MHz": 6.91, "highest_NQR_line_MHz": 1.88}, "O2": {"Vzz_1e21_V_per_m2": 11.0, "asymmetry": 1.0, "isotope": "17O", "quadrupole_coupling_size_MHz": 6.78, "highest_NQR_line_MHz": 1.79}, "O3": {"Vzz_1e21_V_per_m2": 10.6, "asymmetry": 0.88, "isotope": "17O", "quadrupole_coupling_size_MHz": 6.59, "highest_NQR_line_MHz": 1.78}, "O4": {"Vzz_1e21_V_per_m2": -10.1, "asymmetry": 0.91, "isotope": "17O", "quadrupole_coupling_size_MHz": 6.24, "highest_NQR_line_MHz": 1.67}}}, "structure": {"cell": {"a": 13.613, "b": 4.729, "c": 9.09, "beta": 89.23}, "sites": [["Zn", "4g", 0.2471, 0.0186, 0.5032], ["H", "4g", 0.03, 0.2404, 0.4075], ["H", "4g", 0.0413, 0.2873, 0.6759], ["H", "4g", 0.1136, 0.2521, 0.2622], ["H", "4g", 0.3769, 0.4472, 0.6037], ["H", "4g", 0.4568, 0.1593, 0.5931], ["H", "4g", 0.4637, 0.3818, 0.3308], ["C", "2e", 0, 0.573, 0.25], ["C", "2f", 0.5, 0.5192, 0.25], ["C", "4g", 0.0703, 0.388, 0.3361], ["C", "4g", 0.1419, 0.4549, 0.9301], ["C", "4g", 0.3534, 0.1411, 0.7675], ["C", "4g", 0.4226, 0.3079, 0.6706], ["O", "4g", 0.1302, 0.1915, 0.9476], ["O", "4g", 0.2126, 0.4175, 0.4903], ["O", "4g", 0.2832, -0.0034, 0.2108], ["O", "4g", 0.3646, 0.1396, 0.9053]], "relaxed_in": "r²SCAN+rVV10", "starting_structure": "a measured one from the Crystallography Open Database"}, "ground_state": {"method": "r²SCAN+rVV10", "program": "dft", "energy_above_hull_meV_per_atom": 105, "magnetic_order": "none"}, "notes_on_the_results": {"notes": ["Where the asymmetry is near 1, Vzz's sign and axis say little.", "The remaining notes are on the crystal's structure and ground state.", "Its volume ends 5% smaller than in the measured structure from which it began."]}, "run_times": {"this_property": ["r²SCAN+rVV10 single point with electric field gradients (64 atoms, 60 k-points): 24 s on 16 vCPUs (AMD EPYC)."]}}